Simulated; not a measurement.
{"title": "Ru dissolved in TaSi₂", "series": ["Guests in TaSi₂, between the sites", "Guests in TaSi₂, on the Si site", "Guests in TaSi₂, on the Ta site", "Ru in silicides, between the sites", "Ru in silicides, on a metal's site", "Ru in silicides, on a non-metal's site"], "method": "Plane-wave PAW DFT in our DFT code, in a neutral periodic cell of the ideal crystal, of fixed size, at 0 K, with no zero-point energy or spin–orbit coupling. The learned potentials PET-MAD-S 1.6 and PET-OMat-S 1.0 proposed starting structures, and give none of the values. r²SCAN relaxed them with quicker settings: a 2×2×2 k-mesh, a smearing of 0.2 eV, coarser grids, larger cores for a host's late metals, and plane waves that fade out around 390 eV. r²SCAN's energies are single points at those structures, on a 5×5×5 mesh (interpolated from a coarser one) with that cutoff at 450 eV and a search for lower electronic and magnetic states, and are extrapolated from a smearing of 0.1 eV to none. PBEsol, RPBE and optB86b-vdW gave single points on the coarse mesh, with spin only where r²SCAN has moments and with those structures stretched to each one's own lattice, and take r²SCAN's correction for the mesh. Tantalum has 13 valence electrons.", "definitions": "A solution energy is that of putting one guest atom in the crystal, and is positive where that costs energy. The guest comes from hexagonal close-packed Ru. A removed host atom goes to a reservoir at either of two limits. Each is where the host meets that pure element (body-centred cubic Ta; diamond-cubic Si) or, if that comes first, where the other element's vacancies cost nothing. Each method has its own limits, which are named as in r²SCAN. These are outer bounds, which ignore antisites, the host's other compounds and any that the guest would form. A relaxation volume is by how much the defect would swell the crystal at a fixed shape (which the bulk modulus also assumes), from the cell's pressure. The strain energy is roughly what that swelling would take off the solution energy, and hasn't been taken off. A route's highest saddle includes the making of any vacancy, and so is its activation energy in equilibrium, along its easiest direction. Routes and sites that aren't listed aren't compared, and may be lower.", "known_errors": "These solution energies haven't been checked against measurements. Interstitials' barriers in compounds haven't been checked against measurements. In compounds, activation energies were on average 51% off the measured ones, and 9 of 10 were too high. That misses our mark for the values. In tests, a final mesh 1.6 times as dense moved 9 solution energies by 0.03 eV on average (0.9% of their size, and 0.06 eV at most). Cells of twice the size moved 15 solution energies by 0.05 eV on average (1.4% of their size, and 0.19 eV at most). VASP in our DFT code's place moved 9 solution energies by 0.01 eV on average (0.3% of their size, and 0.03 eV at most).", "doubts": ["Some of these results are doubtful; see the notes after them."], "host": {"name": "TaSi₂", "structure": "CrSi₂ type", "space_group": "P6_222 (180)", "r²SCAN lattice constants, Å": [4.777, 4.777, 6.556], "r²SCAN bulk modulus, GPa": 196, "supercell": "162 sites, at least 13.11 Å from their images", "formation energy, eV per atom": {"r²SCAN": -0.46, "PBEsol": -0.58, "RPBE": -0.44, "optB86b-vdW": -0.45}, "r²SCAN mean Bader charges, e": {"Ta": 0.94, "Si": -0.47}, "r²SCAN chemical potentials, in eV from the pure elements'": {"Ta-rich": {"Ta": 0.0, "Si": -0.69}, "Si-rich": {"Ta": -1.38, "Si": 0.0}}}, "sites": {"on the Ta site": {"solution energy, eV": {"against pure Ta": {"r²SCAN": 0.77, "PBEsol": 0.71, "RPBE": 0.68, "optB86b-vdW": 0.74}, "Ta-rich": {"r²SCAN": 0.77, "PBEsol": 0.71, "RPBE": 0.68, "optB86b-vdW": 0.74}, "Si-rich": {"r²SCAN": -0.61, "PBEsol": -1.04, "RPBE": -0.66, "optB86b-vdW": -0.62}}, "agreement": "r²SCAN, PBEsol, RPBE and optB86b-vdW put its value against pure Ta from 0.68 to 0.77 eV, a spread of 12% of r²SCAN's value.", "in r²SCAN": {"guest's nearest atoms' distances, Å": {"Si": [2.56, 2.57, 2.57, 2.57, 2.7, 2.7, 2.71, 2.71, 2.85, 2.86], "Ta": [3.25, 3.26, 3.26, 3.26]}, "guest's Bader charge, e": -0.59, "guest's Bader volume, Å³": 16.7, "guest's moment, μB": 0.0, "relaxation volume, Å³": -5.1, "those distances in the perfect crystal, Å": {"Si": [2.6, 2.6, 2.6, 2.6, 2.72, 2.72, 2.72, 2.72, 2.83, 2.83], "Ta": [3.24, 3.24, 3.24, 3.24]}, "guest's distance from the site, Å": 0.0, "largest move of a host atom, Å": 0.05, "strain energy of the fixed cell, eV": 0.01, "atoms around the guest (x y z from it, Å)": "Si 1.21 -0.63 -2.17; Si -1.21 0.63 -2.17; Si -1.21 -0.63 2.18; Si 1.21 0.63 2.18; Si -2.36 1.31 0.02; Si 2.37 -1.31 0.02; Si -2.37 -1.31 -0.02; Si 2.37 1.32 -0.02; Si 0.00 -2.85 0.00; Si 0.00 2.86 0.00; Ta -1.21 -2.08 -2.20; Ta 1.21 2.08 -2.19; Ta 1.21 -2.08 2.20; Ta -1.21 2.08 2.20"}}, "on the Si site": {"solution energy, eV": {"against pure Si": {"r²SCAN": 1.5, "PBEsol": 1.64, "RPBE": 1.3, "optB86b-vdW": 1.42}, "Ta-rich": {"r²SCAN": 0.81, "PBEsol": 0.77, "RPBE": 0.63, "optB86b-vdW": 0.74}, "Si-rich": {"r²SCAN": 1.5, "PBEsol": 1.64, "RPBE": 1.3, "optB86b-vdW": 1.42}}, "agreement": "r²SCAN, PBEsol, RPBE and optB86b-vdW put its value against pure Si from 1.30 to 1.64 eV, a spread of 23% of r²SCAN's value.", "in r²SCAN": {"guest's nearest atoms' distances, Å": {"Si": [2.51, 2.51, 2.57, 2.69, 2.69, 3.16, 3.16], "Ta": [2.66, 2.66, 2.77, 2.77, 2.85]}, "guest's Bader charge, e": -0.81, "guest's Bader volume, Å³": 16.2, "guest's moment, μB": 0.0, "relaxation volume, Å³": 4.2, "those distances in the perfect crystal, Å": {"Si": [2.55, 2.55, 2.62, 2.83, 2.83, 3.15, 3.15], "Ta": [2.6, 2.6, 2.72, 2.72, 2.83]}, "guest's distance from the site, Å": 0.04, "largest move of a host atom, Å": 0.12, "strain energy of the fixed cell, eV": 0.0, "atoms around the guest (x y z from it, Å)": "Si -1.14 0.62 2.15; Si -0.03 -1.30 -2.15; Si -2.22 -1.29 0.00; Ta 0.03 1.41 -2.26; Ta 1.24 -0.68 2.26; Si 0.09 2.69 0.03; Si 2.37 -1.27 -0.03; Ta -2.39 1.40 0.00; Ta 0.01 -2.77 0.00; Ta 2.47 1.42 0.00; Si -1.17 -1.96 2.18; Si -2.28 -0.03 -2.18; Si 1.22 2.12 2.19; Si 2.45 0.00 -2.19"}}, "added, as an interstitial": {"solution energy, eV": {"r²SCAN": 2.75, "PBEsol": 2.85, "RPBE": 2.54, "optB86b-vdW": 2.65}, "agreement": "r²SCAN, PBEsol, RPBE and optB86b-vdW put it from 2.54 to 2.85 eV, a spread of 11% of r²SCAN's value.", "in r²SCAN": {"form": "The guest lies off the sites, 1.79 Å from the nearest.", "guest's nearest atoms' distances, Å": {"Si": [2.19, 2.19, 2.19, 2.19], "Ta": [2.73, 2.73, 2.73, 2.73]}, "guest's Bader charge, e": -2.52, "guest's Bader volume, Å³": 19.3, "guest's moment, μB": 0.0, "relaxation volume, Å³": 21.6, "atoms around the guest (x y z from it, Å)": "Si -1.55 -0.82 -1.32; Si 1.55 0.82 -1.32; Si 1.55 -0.82 1.32; Si -1.55 0.82 1.32; Ta -1.28 2.15 -1.09; Ta 1.28 -2.15 -1.09; Ta 1.28 2.15 1.10; Ta -1.28 -2.15 1.10; Ta 0.00 0.00 -3.22; Ta 0.00 0.00 3.23", "strain energy of the fixed cell, eV": 0.12}}}, "compared": {"Ta-rich": {"lowest of these sites": {"r²SCAN": "Ta site", "PBEsol": "Ta site", "RPBE": "Si site", "optB86b-vdW": "Ta site"}, "each route's highest saddle over the guest on its lowest site, eV": {"as an interstitial": {"r²SCAN": 4.08, "PBEsol": 4.15, "RPBE": 3.93, "optB86b-vdW": 3.95}, "by Ta vacancies": {"r²SCAN": 8.82, "PBEsol": 8.65, "RPBE": 8.11, "optB86b-vdW": 8.23}}, "lowest of these routes": {"r²SCAN": "as an interstitial", "PBEsol": "as an interstitial", "RPBE": "as an interstitial", "optB86b-vdW": "as an interstitial"}}, "Si-rich": {"lowest of these sites": {"r²SCAN": "Ta site", "PBEsol": "Ta site", "RPBE": "Ta site", "optB86b-vdW": "Ta site"}, "each route's highest saddle over the guest on its lowest site, eV": {"as an interstitial": {"r²SCAN": 5.46, "PBEsol": 5.89, "RPBE": 5.22, "optB86b-vdW": 5.31}, "by Ta vacancies": {"r²SCAN": 7.44, "PBEsol": 6.9, "RPBE": 6.73, "optB86b-vdW": 6.87}}, "lowest of these routes": {"r²SCAN": "as an interstitial", "PBEsol": "as an interstitial", "RPBE": "as an interstitial", "optB86b-vdW": "as an interstitial"}}}, "notes_on_the_results": {"doubts": ["The route by Ta vacancies has doubts, which its own record lists."]}, "run_times": ["r²SCAN relaxation of the perfect supercell, in our DFT code (162 atoms): 145 s on 16 vCPUs (AMD EPYC).", "r²SCAN single points at the full cutoff, on the fine mesh with a search for lower electronic states, and on the coarse mesh, in our DFT code, 6 runs (162 to 163 atoms): 452 to 814 s each on 32 vCPUs (AMD EPYC).", "single points in PBEsol, RPBE, optB86b-vdW, in our DFT code, 4 runs (162 to 163 atoms): 138 to 552 s each on 8 vCPUs (AMD EPYC).", "relaxations of a reference crystal or molecule in each functional, in our DFT code, 8 runs (1 to 9 atoms): 5 to 46 s each on 8 vCPUs (AMD EPYC).", "a search for single sites' forms with the learned potential PET-OMat-S 1.0, which only proposes structures, 2 runs (162 atoms): 40 to 42 s each on 4 vCPUs (Intel Xeon).", "r²SCAN relaxations of one site, in our DFT code, 2 runs (162 atoms): 209 to 285 s each on 8 vCPUs (AMD EPYC).", "a search for forms and paths with the learned potential PET-OMat-S 1.0, which only proposes structures (163 atoms): 507 s on 8 vCPUs (Intel Xeon).", "a stretch of the search for the lowest path, which is many r²SCAN relaxations and elastic bands, in our DFT code, 2 runs (163 atoms): 44 to 3,136 s each on 16 vCPUs (AMD EPYC)."]}